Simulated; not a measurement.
{"formula": "Rb3PaPu3Se8", "space_group": "R-3m", "property": "band gap", "method": {"name": "HSE06, without phonons or spin–orbit coupling", "program": "dft", "known_error": "We have no test on such magnets, and in our tests on four magnetic dioxides of actinides HSE06 missed the measured gap by 0.3 eV on average."}, "notes": ["Spin–orbit coupling, which is left out, splits a partly filled f shell, and may change this gap markedly.", "The remaining notes are on the crystal's structure and ground state.", "Few compounds of Pa have been made, so a missing competing phase is likelier than usual.", "A partly filled 5f shell has several states in r²SCAN, and a calculation can end in one that is up to 0.1 eV per atom above the lowest, with another gap and another ranking of the magnetic orders.", "The ground state's moments on protactinium and plutonium are the spins alone, without the orbital moments that spin–orbit coupling brings. The real moments on protactinium and plutonium, and their order, may be quite different, or they may vanish.", "r²SCAN puts the filled 5f levels of protactinium and plutonium too high and the empty ones too low, so the real gap may be much wider than r²SCAN's.", "r²SCAN+rVV10 can choose the wrong magnetic order, or give one to a crystal that really has none."], "caution": "The crystal's structure or ground state is in some doubt; see the notes after the results.", "values": {"band_gap_eV": 1.9, "gap_type": "direct", "valence_top_at": "Γ", "conduction_bottom_at": "Γ", "least_direct_gap_eV": 1.9, "band_gap_with_spin_orbit_eV": null}, "structure": {"cell": {"a": 8.549, "c": 23.882}, "sites": [["Rb", "9d", 0.5, 0, 0.5], ["Pa", "3a", 0, 0, 0], ["Pu", "9e", 0.5, 0, 0], ["Se", "6c", 0, 0, 0.2675], ["Se", "18h", 0.1627, 0.8373, 0.0651]], "relaxed_in": "r²SCAN+rVV10", "starting_structure": "a calculated one from the Alexandria database"}, "ground_state": {"method": "r²SCAN+rVV10", "program": "dft", "energy_above_hull_meV_per_atom": 3, "band_gap_eV": 0.25, "band_gap_with_spin_orbit_eV": 0.21, "magnetic_order": "ferromagnetic", "kind_of_order_is_decided_in_this_method": false}, "notes_on_the_results": {"notes": ["Both edges belong to the majority spin.", "HSE06 with spin–orbit coupling isn't set up here for magnets. The change that the coupling makes in r²SCAN+rVV10 would leave a gap of 1.87 eV, but what it does to this partly filled shell there needn't hold in HSE06.", "The remaining notes are on the crystal's structure and ground state.", "The magnetic order is undecided, since the lowest states are too close to rank with confidence."]}, "run_times": {"this_property": ["HSE06 single point with band energies (15 atoms, 16 k-points, bands at 2 k-points, spin-polarised): 8.3 min on 16 vCPUs (Intel Xeon).", "HSE06 single point with band energies (15 atoms, 16 k-points, bands at 2 k-points, spin-polarised): 3.9 min on 32 vCPUs (Intel Xeon).", "PBEsol+U single point, 6 runs (15 atoms, 9 k-points, spin-polarised): 24 s to 6.8 min each on 4 vCPUs (Intel Xeon), summing to 28 min.", "PBEsol+U search for the lowest filling of the orbitals (15 atoms, 9 k-points, spin-polarised, light settings): 4.1 min on 4 vCPUs (Intel Xeon).", "Together these used 6.4 vCPU-hours."]}}